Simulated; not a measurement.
{"formula": "C14H12O4S", "space_group": "Cc", "property": "refractive index and optical absorption", "method": {"name": "r²SCAN+rVV10 by independent particles, moved to HSE06's gap, without excitons, local fields, phonons or spin–orbit coupling", "program": "dft", "known_error": "In our tests on three crystals of molecules or rare-gas atoms the refractive index was 6 to 9% too high, partly because their relaxed cells are denser than the measured ones."}, "notes": ["Local fields, which are strong in a molecule or a molecular ion, would lower the index most along its bonds, and can halve the birefringence, though they hardly changed a carbonate's.", "The onsets rest on HSE06's gap, which is too narrow in such crystals, and leave out excitons, which lower a real edge and so take back much of that error, or reverse it. In our two tests, that gap lay 0.3 and 0.4 eV above the measured edge of absorption.", "Coordinates of k are in the reciprocal axes of the conventional cell.", "The remaining notes are on the crystal's structure and ground state.", "In a crystal of molecules, the gap in r²SCAN+rVV10 was typically 35 to 45% narrower than by G₀W₀ in our tests."], "values": {"refractive_index_at_long_wavelengths": 1.83, "electronic_permittivity": 3.37, "refractive_index_at_589_nm": 1.91, "refractive_index_at_589_nm_by_polarisation": {"at 24° from a": 1.7, "along b": 1.92, "at 29° from c": 2.09}, "birefringence_at_long_wavelengths": 0.336, "birefringence_at_589_nm": 0.394, "abbe_number": 14, "onset_of_direct_absorption_at_1_per_μm_eV": 3.56, "onset_above_band_gap_eV": 0.03, "onset_of_direct_absorption_at_10_per_μm_eV": 3.59, "direct_absorption_at_589_nm_per_μm": 0, "efficiency_of_an_ideal_solar_cell_0.5_μm_thick_by_direct_absorption_percent": 1.0}, "structure": {"cell": {"a": 7.732, "b": 14.651, "c": 10.453, "beta": 95.21}, "sites": [["C", "4a", 0, 0.0067, 0], ["C", "4a", -0.0049, 0.1752, 0.7235], ["C", "4a", 0.0197, 0.4433, 0.0241], ["C", "4a", 0.0475, 0.0835, 0.9158], ["C", "4a", 0.1398, 0.2279, 0.7635], ["C", "4a", 0.1917, 0.1381, 0.9537], ["C", "4a", 0.2393, 0.2099, 0.8788], ["C", "4a", 0.2503, 0.1433, 0.3179], ["C", "4a", 0.2685, 0.2105, 0.4156], ["C", "4a", 0.336, 0.0621, 0.3126], ["C", "4a", 0.3667, 0.2092, 0.5306], ["C", "4a", 0.4599, 0.0242, 0.406], ["C", "4a", 0.45, 0.3969, 0.3002], ["C", "4a", 0.4827, 0.1395, 0.5919], ["H", "4a", 0.0125, 0.4588, 0.3797], ["H", "4a", -0.1005, 0.0366, 0.4518], ["H", "4a", 0.1136, -0.0357, 0.0283], ["H", "4a", 0.1118, 0.4862, 0.0811], ["H", "4a", 0.1584, 0.1614, 0.2372], ["H", "4a", 0.194, 0.2722, 0.3944], ["H", "4a", 0.2702, 0.1233, 0.0423], ["H", "4a", 0.3063, 0.0206, 0.2272], ["H", "4a", 0.3529, 0.2507, 0.9078], ["H", "4a", 0.3358, 0.4371, 0.2705], ["H", "4a", 0.4536, 0.4671, 0.5887], ["H", "4a", 0.4168, 0.3086, 0.1352], ["O", "4a", 0.0515, 0.3472, 0.2023], ["O", "4a", 0.0609, 0.3362, 0.5706], ["O", "4a", 0.2626, 0.3944, 0.7502], ["O", "4a", 0.3682, 0.2874, 0.6063], ["S", "4a", 0.1965, 0.3203, 0.671]], "relaxed_in": "r²SCAN+rVV10", "starting_structure": "a measured one from the Crystallography Open Database"}, "ground_state": {"method": "r²SCAN+rVV10", "program": "dft", "energy_above_hull_meV_per_atom": 261, "magnetic_order": "none"}, "notes_on_the_results": {"notes": ["Every transition is moved up by 0.76 eV, which makes the least direct gap 3.56 eV, as in HSE06. The band gap in HSE06 is 3.54 eV, and without phonons nothing is absorbed between the two.", "The transition across r²SCAN+rVV10's least direct gap, at the zone-boundary point k = (0.5, 0.5, 0), is weak: its Kane energy 2|p|²/m is 0.26 eV, as a mean over polarisations. The first transition at that point whose mean Kane energy is 1 eV or more lies 0.72 eV higher. But absorption is strong just above that gap, so the transition across the least direct gap doesn't describe the edge.", "Some polarisation reaches 1 per μm at 3.56 eV, and at 3.68 eV all of them do, a spread of 0.11 eV. The first polarisation lies along b and the last at 29° from c, 90° apart.", "Up to 11 eV, the mean ε₂, smoothed by 0.1 eV, has 5 peaks, of which the lowest in energy and the most prominent are 1.9 at 3.8 eV, 5.9 at 4.4 eV, 5.2 at 5.5 eV and 3.1 at 6.2 eV.", "The remaining notes are on the crystal's structure and ground state.", "Its volume ends 7% smaller than in the measured structure from which it began. The calculation leaves out thermal and zero-point expansion."]}, "run_times": {"this_property": ["HSE06 single point with band energies (62 atoms, 18 k-points, bands at 4 k-points): 58 s on 32 vCPUs (Intel Xeon).", "r²SCAN+rVV10 single point with independent-particle optics (62 atoms, 30 k-points, 244 bands, k·p interpolation between the k-points): 49 s on 16 vCPUs (AMD EPYC).", "r²SCAN+rVV10 single point with independent-particle optics (62 atoms, 30 k-points, 1 k-point for the optics, 86 empty bands): 68 s on 16 vCPUs (Intel Xeon).", "Together these used 62 vCPU-minutes."]}}